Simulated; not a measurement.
{"formula": "TiOBr", "space_group": "Pmmn", "property": "dielectric response", "method": {"name": "r²SCAN+U+rVV10 (U = 1.4 eV on Ti) finite displacements for the vibrations and the Born charges, by forces and Berry phases, and HSE06 perturbation theory for the electronic permittivity, at 0 K, in its magnetic order and averaged over that order's domains", "program": "dft", "known_error": "In our tests of this method on magnetic insulators in which HSE06 gave a value, most of them with a U, the electronic permittivity was typically 5% from the measured one (12 crystals, whose mean errors reached 10%), and the static one typically 7% (15, many measured at room temperature, whose mean errors reached 21%), but no tested crystal was made of layers or chains."}, "notes": ["Perturbation theory here doesn't take r²SCAN with spin, so the electronic permittivity is HSE06's, on the same structure.", "The indices and the reflectance, at normal incidence, hold well below the gap and above the vibrations, and the polarisability is by Clausius and Mossotti's relation. A single permittivity is a mean over directions, and the single index and the reflectance follow from the mean electronic permittivity. The principal indices are listed lowest first, and the birefringence is their spread.", "Tensors have x along a and y in the plane of a and b, and a Born tensor is that of the atom at its site's listed position, with a row for each direction of the field.", "The listed frequencies are harmonic, at Γ and transverse, with each degenerate set given once. Stability away from Γ wasn't calculated.", "The remaining notes are on the crystal's structure and ground state.", "r²SCAN+U+rVV10 can choose the wrong magnetic order, or give one to a crystal that really has none.", "A U can give moments to a compound with one d electron that really has none, as it does the metal SrVO₃, and VO₂, whose ions really pair."], "caution": "Some of these results are doubtful; see the notes after them.", "values": {"static_permittivity": 11.2, "electronic_permittivity": 4.1, "ionic_permittivity": 7.12, "refractive_index": 2.02, "principal_refractive_indices": [1.94, 2.029, 2.102], "birefringence": 0.162, "reflectance_below_the_gap": 0.115, "electronic_polarisability_Å3_per_formula_unit": 6.86, "static_permittivity_tensor": [[11.9, 0, 0], [0, 16.7, 0], [0, 0, 4.98]], "electronic_permittivity_tensor": [[4.42, 0, 0], [0, 4.12, 0], [0, 0, 3.76]], "born_charges_e": [{"site": "Ti", "mean": 3.62, "tensor": [[3.5, 0, 0], [0, 5.01, 0], [0, 0, 2.35]]}, {"site": "O", "mean": -2.71, "tensor": [[-2.11, 0, 0], [0, -4.59, 0], [0, 0, -1.44]]}, {"site": "Br", "mean": -0.91, "tensor": [[-1.39, 0, 0], [0, -0.42, 0], [0, 0, -0.91]]}], "infrared_active_frequencies_cm-1": [71, 192, 249, 260, 411, 466], "permittivity_that_each_adds": [1.09, 0.24, 0.09, 2.26, 3.12, 0.32], "other_optical_frequencies_cm-1": [57, 102, 141, 214, 242, 320, 386, 410, 578], "highest_polar_longitudinal_frequency_cm-1": 746}, "measured": ["Measured: highest zone-centre phonon 598 cm⁻¹ (single crystal, 100 K, polarized Raman scattering)."], "structure": {"origin_choice": 2, "cell": {"a": 3.522, "b": 3.777, "c": 8.505}, "sites": [["Ti", "2a", 0.25, 0.25, 0.1106], ["O", "2b", 0.25, 0.75, 0.0495], ["Br", "2b", 0.25, 0.75, 0.6706]], "relaxed_in": "r²SCAN+U+rVV10 (U = 1.4 eV on Ti)", "starting_structure": "a measured one from the Crystallography Open Database"}, "ground_state": {"method": "r²SCAN+U+rVV10", "program": "dft", "energy_above_hull_meV_per_atom": 0, "magnetic_order": "antiferromagnetic"}, "notes_on_the_results": {"notes": ["Light that passes straight through the layers has indices of 2.029 and 2.102, which differ by 0.072.", "For a field straight across the layers the static permittivity is 4.98. Of the 7.12 that the ions add to the mean permittivity, 3.12 comes from the vibration at 411 cm⁻¹ (kinetic energy 78% O and 22% Ti), 2.26 from that at 260 cm⁻¹ (69% O and 30% Ti) and 1.09 from that at 71 cm⁻¹ (45% Ti, 44% Br and 11% O). The polar vibrations' mean frequency, weighted by what each adds and taken over inverse squares, is 161 cm⁻¹.", "The lowest optical vibration's kinetic energy is 100% Br, and the highest one's 97% O.", "Where the gap without exact exchange is narrow or closed, as it is here, HSE06's electronic permittivity can be far off.", "The structure's symmetry forbids piezoelectricity.", "For comparison, the crystal was relaxed again and calculated wholly in PBEsol, with a U of 4 eV on Ti, without dispersion forces. Its volume there is 4.7% larger. Its gap on the k-mesh is then 2.29 eV. That gives a mean electronic permittivity of 4.11 and a static one of 9.77, with the lowest vibration at 46 cm⁻¹. That relaxation, and any run in PBEsol with phonons or Berry phases, count in this record's times, but not in its values."]}, "run_times": {"this_property": ["r²SCAN+U+rVV10 finite-difference Γ-point phonons with their ground state (12 atoms, 96 k-points, spin-polarised): 1.9 min on 16 vCPUs (AMD EPYC).", "r²SCAN+U+rVV10 single point with Berry-phase polarisation, 13 runs (12 atoms, 300 k-points, spin-polarised): 13 to 85 s each on 16 vCPUs (AMD EPYC), summing to 8.9 min.", "HSE06 single point (12 atoms, 36 k-points, spin-polarised): 9.9 min on 16 vCPUs (AMD EPYC).", "HSE06 DFPT permittivity and Born charges with their ground state (12 atoms, 36 k-points, further k-points of its own for the field's response, spin-polarised): 4.9 min on 32 vCPUs (AMD EPYC).", "PBEsol+U single point, 4 runs (12 atoms, spin-polarised): from 6 s (24 k-points, light settings) to 8 s (40 k-points) on 4 vCPUs (AMD EPYC), summing to 28 s.", "PBEsol+U search for the lowest filling of the orbitals, 2 runs (12 atoms, 12 k-points, spin-polarised, light settings): 3 to 37 s each on 4 vCPUs (AMD EPYC).", "PBEsol+U relaxation (12 atoms, 40 k-points, spin-polarised, 8 steps): 26 s on 4 vCPUs (AMD EPYC).", "PBEsol+U relaxation (12 atoms, 168 k-points, spin-polarised, 2 steps): 12 s on 16 vCPUs (AMD EPYC).", "PBEsol+U single point with band energies, 3 runs (12 atoms, 168 k-points, spin-polarised): from 9 s (bands at 27 k-points) to 14 s (bands at 96 k-points) on 16 vCPUs (AMD EPYC), summing to 34 s.", "PBEsol+U DFPT Γ-point phonons, permittivity and Born charges with their ground state (12 atoms, 72 k-points, further k-points of its own for the field's response, spin-polarised): 52 s on 16 vCPUs (AMD EPYC).", "Together these used 8.7 vCPU-hours."]}}